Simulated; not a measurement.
{"formula": "TlNdSe2", "space_group": "R-3m", "property": "orbital make-up of the electronic states", "method": {"name": "r²SCAN+rVV10, with Löwdin's projections of the states", "program": "our DFT code", "known_error": "In our tests on 61 crystals, our DFT code and VASP agreed within 0.05 eV on a centre and 1 point on a share nine times in ten, but another choice of orbitals often changes a share by 10 to 60% of itself, and typically moves a centre by 0.1 eV, or by 0.3 for an early metal's d and 0.7 for a metal's p."}, "notes": ["Our DFT code projects the states on free atoms' orbitals, made orthogonal by Löwdin's method, and our own script averages over energy, so counts and shares are approximate.", "A shell's centre is the mean energy of the middle 80% of its filled states, over all its element's atoms, and its marks are the means around their 10% and 90% points. Its count includes its share of the bonds, so a formally empty shell has one too.", "Energies are from the valence-band top, and states are counted down to −17 eV. A shell may have gaps between its marks, so its centre is a mean and needn't be a level. Weight in a distant band can pull a mark far out, and the centre too.", "The shares of the highest filled and the lowest empty state are means over any states that are degenerate with them. Those within 0.3 eV can differ, since a flatter band nearby can outweigh that state.", "The rest of the states lies in shells that aren't named, such as most elements' outer s, or in no orbital, as between the atoms. Most metals' empty p shells aren't projected on, so their neighbours' counts and shares take in part of that weight.", "The d shell of Nd is wide enough to take in part of the neighbours' states, so its weight in the filled states can be too high.", "These states are calculated without spin–orbit coupling, which would split Se 4p and Tl 6p.", "The remaining notes are on the crystal's structure and ground state.", "Nd is calculated as trivalent, with its 4f electrons held in the core, so their moment and levels are left out. Its PAW file is pslibrary's, regenerated with an added f projector that was set by agreement with VASP.", "The gap in r²SCAN+rVV10 is typically 20 to 30% too narrow, by our tests.", "The ground state's values with spin–orbit coupling are our DFT code's without it, plus the changes that VASP finds in r²SCAN, since our DFT code can't add it with our PAW files that hold 4f electrons in the core."], "values": {"filled_shells": {"Tl 6s": {"electrons_per_atom": 1.9, "centre_eV": -4.82, "lower_mark_eV": -6.1, "upper_mark_eV": -1.4}, "Tl 6p": {"electrons_per_atom": 0.9, "centre_eV": null, "lower_mark_eV": null, "upper_mark_eV": -2.0}, "Nd 5d": {"electrons_per_atom": 1.8, "centre_eV": null, "lower_mark_eV": null, "upper_mark_eV": -1.6}, "Se 4p": {"electrons_per_atom": 4.6, "centre_eV": -2.48, "lower_mark_eV": -4.0, "upper_mark_eV": -1.4}}, "shares_within_0.3_eV_of_the_valence_band_top_percent": {"Se 4p": 74, "Tl 6s": 21, "Nd 5d": 2, "Tl 6p": 1, "the rest": 2}, "shares_within_0.3_eV_of_the_conduction_band_bottom_percent": {"Nd 5d": 79, "Se 4p": 12, "Tl 6p": 1, "the rest": 8}, "shares_of_the_highest_filled_state_percent": {"Se 4p": 76, "Tl 6s": 22, "the rest": 2}, "shares_of_the_lowest_empty_state_percent": {"Nd 5d": 79, "Se 4p": 11, "Tl 6s": 1, "the rest": 9}}, "structure": {"cell": {"a": 4.277, "c": 23}, "sites": [["Tl", "3a", 0, 0, 0], ["Nd", "3b", 0, 0, 0.5], ["Se", "6c", 0, 0, 0.2379]], "relaxed_in": "r²SCAN+rVV10", "starting_structure": "a calculated one from the Materials Project"}, "ground_state": {"method": "r²SCAN+rVV10", "program": "our DFT code", "energy_above_hull_meV_per_atom": 0, "magnetic_order_without_4f_moments": "none"}, "notes_on_the_results": {"notes": ["Part of Tl 6p lies far down, among the s bands, which pull its lower mark down to −12.7 eV, and can pull its centre too, which comes out at −4.56 eV, so neither is given as a value.", "Part of Nd 5d lies far down, among the s bands, which pull its lower mark down to −10.8 eV, and can pull its centre too, which comes out at −3.32 eV, so neither is given as a value."]}, "run_times": {"this_property": ["Our DFT code, r²SCAN+rVV10 single point with density of states (4 atoms, 7×7×7 k-mesh, 15×15×15 k-mesh for the density of states): 8 s on 16 vCPUs (AMD EPYC)."]}}